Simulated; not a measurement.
{"formula": "Sr2Ga7Sn", "space_group": "P-4m2", "property": "orbital make-up of the electronic states", "method": {"name": "r²SCAN, with Löwdin's projections of the states", "program": "our DFT code", "known_error": "In our tests on 61 crystals, our DFT code and VASP agreed within 0.05 eV on a centre and 1 point on a share nine times in ten, but another choice of orbitals often changes a share by 10 to 60% of itself, and typically moves a centre by 0.1 eV, or by 0.3 for an early metal's d and 0.7 for a metal's p."}, "notes": ["Our DFT code projects the states on free atoms' orbitals, made orthogonal by Löwdin's method, and our own script averages over energy, so counts and shares are approximate.", "A shell's centre is the mean energy of the middle 80% of its filled states, over all its element's atoms, and its marks are the means around their 10% and 90% points. Its count includes its share of the bonds, so a formally empty shell has one too.", "Energies are from the Fermi level, and states are counted down to −17 eV. A shell may have gaps between its marks, so its centre is a mean and needn't be a level. Weight in a distant band can pull a mark far out, and the centre too.", "Densities of states are of both spins, and are converged to about 5%, except beside narrow peaks and in dips. Those at the Fermi level are averaged over about 0.1 eV, so beside a steep edge they take in its tail.", "The rest of the states lies in shells that aren't named, such as most elements' outer s, or in no orbital, as between the atoms. Most metals' empty p shells aren't projected on, so their neighbours' counts and shares take in part of that weight.", "The empty d shell of Sr is projected on for the shares, and not for the counts.", "The d shell of Sr is wide enough to take in part of the neighbours' states, so its weight at the Fermi level can be too high.", "These states are calculated without spin–orbit coupling, which would split Sn 5p.", "The remaining notes are on the crystal's structure and ground state.", "r²SCAN puts grey tin, the reference for Sn, about 0.1 eV per atom too far below white tin, the metal (against the real difference in Mehl et al., arXiv:2010.07168). So a metal's formation energy can be about 0.1 eV too high for each Sn atom, as our fit to measured intermetallics also finds, with a wide scatter. That changes its energy above the hull only where elemental Sn is a competing phase."], "values": {"filled_shells": {"Ga 4s": {"electrons_per_atom": 1.1, "centre_eV": -6.64, "lower_mark_eV": -10.0, "upper_mark_eV": -2.3}, "Ga 4p": {"electrons_per_atom": 2.3, "centre_eV": -3.52, "lower_mark_eV": -8.3, "upper_mark_eV": -0.9}, "Sn 5s": {"electrons_per_atom": 1.3, "centre_eV": -7.64, "lower_mark_eV": -10.7, "upper_mark_eV": -2.1}, "Sn 5p": {"electrons_per_atom": 2.6, "centre_eV": -3.81, "lower_mark_eV": -8.3, "upper_mark_eV": -1.1}}, "states_at_the_fermi_level_per_eV_per_atom": 0.25, "mean_states_per_eV_per_atom_in_ranges_from_the_fermi_level": {"−1.5 to 0 eV": 0.3, "−0.3 to 0 eV": 0.25, "0 to 0.3 eV": 0.24, "0 to 1.5 eV": 0.41}, "shares_at_the_fermi_level_percent": {"Ga 4p": 58, "Ga 4s": 15, "Sr 4d": 12, "Sn 5p": 7, "Sn 5s": 3, "the rest": 4}, "states_at_the_fermi_level_per_eV_per_atom_of_its_element": {"Sr 4d": 0.15, "Ga 4s": 0.052, "Ga 4p": 0.21, "Sn 5s": 0.082, "Sn 5p": 0.18}}, "structure": {"cell": {"a": 4.577, "c": 10.643}, "sites": [["Sr", "2g", 0, 0.5, 0.2388], ["Ga", "1a", 0, 0, 0], ["Ga", "1b", 0.5, 0.5, 0], ["Ga", "1c", 0.5, 0.5, 0.5], ["Ga", "2g", 0, 0.5, 0.6412], ["Ga", "2g", 0, 0.5, 0.8759], ["Sn", "1d", 0, 0, 0.5]], "relaxed_in": "r²SCAN", "starting_structure": "a calculated one from the Alexandria database"}, "ground_state": {"method": "r²SCAN", "program": "our DFT code", "energy_above_hull_meV_per_atom": 39, "magnetic_order": "none"}, "notes_on_the_results": {"notes": ["Within 1.5 eV of the Fermi level the density of states, per eV and atom and averaged over about 0.1 eV, is highest (0.63) at +1.10 eV. Within 1.5 eV of the Fermi level it is lowest (0.17) at −0.50 eV."]}, "run_times": {"this_property": ["Our DFT code, r²SCAN single point with density of states, 2 runs (10 atoms, 256 k-points, 1,372-point k-mesh for the density of states): 32 to 36 s each on 16 vCPUs (AMD EPYC).", "Of these, the runs added for the analysis of the shells (methods run: r²SCAN) used 9.6 vCPU-minutes.", "Of these, the runs added for the analysis of the Fermi level (methods run: r²SCAN) used 8.5 vCPU-minutes.", "A calculation may also rest on runs that weren't added for it."]}}